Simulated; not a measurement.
{"formula": "C4H7N3O4S", "space_group": "P2_1/c", "property": "relaxed structure and formation energy", "method": {"name": "r²SCAN+rVV10", "program": "dft", "known_error": "On molecular and organic crystals with hydrogen in our tests, none with a Hubbard U, it put 14 formation energies 0.1 eV per atom below their measured enthalpies, and made volumes 5% too small, on average. Its competing phases and elements may have used any of our builds. Put on one zero, their energies agreed within 0.13 meV per atom in nine of ten, but about one magnetic run in fifty ended in another state."}, "notes": ["The hull is built from a list of measured and predicted phases of these elements, in the same method. Most of those were relaxed by a learned potential and then loosely by DFT, which in a few left the potential's cell as it was.", "The formation energy leaves out zero-point energy, which matters with so much hydrogen, and in our tests those of compounds rich in N–H bonds lay 0.06 to 0.19 eV per atom below their measured enthalpies.", "The cohesive energy is relative to free atoms, and not to free molecules.", "An organic compound can lie far above the hull and still keep, since its bonds change only over high barriers.", "The groups are judged by their atoms' distances, and leave out bonds to metals.", "A label such as C1 counts that element's sites, in the structure's order.", "The formation energy is relative to graphite, H₂ molecules, O₂ molecules, N₂ molecules and orthorhombic S₈.", "Our list of phases has no other structure of this formula, so none was compared.", "In a crystal of molecules, the gap in r²SCAN+rVV10 was typically 35 to 45% narrower than by G₀W₀ in our tests."], "values": {"formation_energy_eV_per_atom": -0.55, "energy_above_hull_meV_per_atom": 146, "cohesive_energy_eV_per_atom": 4.55, "band_gap_eV": 3.19, "gap_is_direct": false, "least_direct_gap_eV": 3.32, "density_g_per_cm3": 1.86, "volume_Å3_per_atom": 9.09, "magnetic_order": "none", "covalent_groups_of_non_metals_per_formula_unit": {"C4H6N3": 1, "HSO4": 1}, "dimensions_of_bonding": 0, "is_polar": false, "nearest_neighbours_Å": {"H–N": 1.01, "H–O": 1.01, "C–H": 1.08, "C–N": 1.32, "O–S": 1.45}, "neighbours": {"C1": "3 N (1 at 1.32, 1 at 1.35 and 1 at 1.36 Å)", "C2 and C3": "1 H at 1.08 Å, 1 N at 1.33 to 1.34 Å and 1 C at 1.37 to 1.40 Å (N–C–C 120 to 124°)", "C4": "1 H at 1.08 Å and 2 C at 1.37 and 1.40 Å (C–C–C 117°)", "H1": "1 N at 1.04 Å, facing 1 O at 1.72 Å (N–H···O 164°)", "H2": "1 N at 1.03 Å, facing 1 N at 1.95 Å (N–H···N 175°)", "H3": "1 N at 1.01 Å, facing 1 O at 2.08 Å (N–H···O 158°)", "H4, H5 and H6": "1 C at 1.08 Å", "H7": "1 O at 1.01 Å, facing 1 O at 1.57 Å (O–H···O 171°)", "O1, O3 and O4": "1 S at 1.45 to 1.47 Å", "O2": "1 H at 1.01 Å and 1 S at 1.59 Å", "N1": "1 H at 1.04 Å and 2 C at 1.34 and 1.36 Å (C–N–C 122°)", "N2": "2 H at 1.01 and 1.03 Å (120° apart) and 1 C at 1.32 Å", "N3": "2 C at 1.33 and 1.35 Å (118° apart)", "S": "4 O at 1.45 to 1.59 Å"}, "lowest_mixture_of_other_formulas": [{"formula": "(NH4)2SO4", "space_group": "Pna2_1", "share_of_atoms": 0.592, "formation_energy_eV_per_atom": -0.92, "structure_is_from": "the Materials Project"}, {"formula": "C3H3O3N3", "space_group": "C2/c", "share_of_atoms": 0.21, "formation_energy_eV_per_atom": -0.711, "structure_is_from": "the Materials Project"}, {"formula": "C", "share_of_atoms": 0.158}, {"formula": "N2", "space_group": "P4_2/mnm", "share_of_atoms": 0.026, "formation_energy_eV_per_atom": -0.047, "structure_is_from": "the Materials Project"}, {"formula": "S", "share_of_atoms": 0.013}], "energy_above_that_mixture_meV_per_atom": 146}, "measured": ["The calculation began from the structure of COD 2229756 (doi:10.1107/S1600536811011123).", "Measured: volume 9.78 Å³/atom (293 K, diffraction)."], "structure": {"cell": {"a": 7.963, "b": 5.025, "c": 18.677, "beta": 112.5}, "sites": [["C", "4e", 0.0409, 0.2124, 0.4226], ["C", "4e", 0.2013, 0.6648, 0.9081], ["C", "4e", 0.2749, 0.0474, 0.5286], ["C", "4e", 0.3084, 0.6579, 0.9854], ["H", "4e", 0.0073, 0.5085, 0.1809], ["H", "4e", 0.1168, 0.479, 0.5729], ["H", "4e", 0.1732, 0.6205, 0.6657], ["H", "4e", 0.212, 0.6898, 0.3674], ["H", "4e", 0.3557, 0.0668, 0.59], ["H", "4e", 0.4131, 0.8033, 0.0126], ["H", "4e", 0.4476, -0.0333, 0.2803], ["O", "4e", 0.1332, 0.104, 0.7731], ["O", "4e", 0.3218, 0.0205, 0.2767], ["O", "4e", 0.3508, 0.0681, 0.7124], ["O", "4e", 0.4575, 0.0829, 0.8536], ["N", "4e", 0.0711, 0.0198, 0.378], ["N", "4e", 0.0907, 0.6128, 0.6088], ["N", "4e", 0.1448, 0.2274, 0.4989], ["S", "4e", 0.3185, 0.1639, 0.7806]], "relaxed_in": "r²SCAN+rVV10", "before_relaxation": {"source": "a measured one from the Crystallography Open Database", "space_group": "P2_1/c", "cell": {"a": 8.388, "b": 5.208, "c": 18.468, "beta": 112.84}, "sites": [["C", "4e", 0.0366, 0.2136, 0.4216], ["C", "4e", 0.1941, 0.6444, 0.9086], ["C", "4e", 0.2703, 0.0753, 0.5275], ["C", "4e", 0.3011, 0.6248, 0.9853], ["H", "4e", 0.0034, 0.5117, 0.1709], ["H", "4e", 0.1095, 0.5048, 0.5819], ["H", "4e", 0.161, 0.6417, 0.6584], ["H", "4e", 0.2105, 0.7263, 0.3774], ["H", "4e", 0.3442, 0.0939, 0.5799], ["H", "4e", 0.3912, 0.7404, 0.0085], ["H", "4e", 0.4283, 0.0226, 0.2782], ["O", "4e", 0.1476, 0.0898, 0.7752], ["O", "4e", 0.334, 0.0639, 0.2782], ["O", "4e", 0.3576, 0.0315, 0.7183], ["O", "4e", 0.4509, 0.0595, 0.8592], ["N", "4e", 0.064, 0.0245, 0.3778], ["N", "4e", 0.0929, 0.6258, 0.6098], ["N", "4e", 0.1419, 0.2419, 0.4979], ["S", "4e", 0.3253, 0.1364, 0.7845]]}}, "notes_on_the_results": {"notes": ["DFT reaches this structure both by itself and after a learned potential has taken the relaxation's first steps. No distortion of lower symmetry was looked for, except any that an order of spins or orbitals brings, so the crystal may be unstable against one.", "Its volume ends 7% smaller than in the measured structure from which it began. The calculation leaves out thermal and zero-point expansion.", "The strongest bonds, judged by their lengths, form separate C₄H₆N₃ and HSO₄ groups, and the shortest contact between those is H–O at 1.57 Å. That joins two of one kind of part, and not parts of different kinds. Between atoms other than H it is O–O at 2.57 Å.", "No moments survive from a start with parallel spins.", "The band gap is indirect, from a point near k = (0, 0.14, 0) to the zone-boundary point k = (0.5, 0.5, 0). The least direct gap lies at a point near k = (0.11, 0.33, −0.28). Here k is in the reciprocal axes of the conventional cell."]}, "run_times": {"relaxation_and_ground_state": ["The learned potential PET-MAD, first guess at the structure, which DFT may not use (76 atoms): 39 s on 4 vCPUs (AMD EPYC).", "r²SCAN+rVV10 single point, 2 runs (76 atoms, 12 k-points, spin-polarised): 17 to 18 s each on 16 vCPUs (Intel Xeon).", "r²SCAN+rVV10 relaxation, 4 runs (76 atoms): from 12 s (12 k-points, 5 steps) to 54 s (12 k-points, 14 steps) on 16 vCPUs (Intel Xeon), summing to 2.3 min.", "r²SCAN+rVV10 single point with band energies, 2 runs (76 atoms, 18 k-points): 24 s (bands at 48 k-points) and 31 s (bands at 42 k-points) on 16 vCPUs (Intel Xeon).", "Together these used 64 vCPU-minutes."]}}